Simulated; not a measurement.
{"formula": "Al(OH)2Br·2H2O", "space_group": "C2/c", "property": "effective masses", "method": {"name": "r²SCAN+rVV10 without spin–orbit coupling or phonons, as the bare bands' conductivity masses, averaged over each edge's carriers at 300 K", "program": "The DFT code and BoltzTraP2 26.3.1", "known_error": "We have no test on bands as narrow as its holes', whose masses depend strongly on the functional, and whose real carriers often hop as small polarons, while in our tests the electrons' masses of 12 semiconductors were 8% off HSE06's."}, "notes": ["A carrier's mass is the harmonic mean over directions.", "The distance to the next band is the least at one k-point, among the states within 0.1 eV of the edge.", "Coordinates of k are in the reciprocal axes of the conventional cell.", "The remaining notes are on the crystal's structure and ground state.", "The gap in r²SCAN+rVV10 is typically 20 to 30% too narrow, by our tests."], "caution": "Some of these results are doubtful; see the notes after them.", "structure": {"cell": {"a": 9.068, "b": 13.168, "c": 5.142, "beta": 122.93}, "sites": [["Al", "4e", 0, 0.0502, 0.25], ["O", "8f", 0.1312, 0.0403, 0.6764], ["O", "8f", 0.1448, 0.1639, 0.2708], ["H", "8f", 0.0902, 0.2162, 0.1094], ["H", "8f", 0.2386, 0.0741, 0.8271], ["H", "8f", 0.2576, 0.1493, 0.2962], ["Br", "4e", 0, 0.6553, 0.25]], "relaxed_in": "r²SCAN+rVV10", "starting_structure": "a measured one from the Crystallography Open Database"}, "values": {"electron_mass_mₑ": 0.44, "electron_masses_by_direction_mₑ": {"at 23° from a": 0.42, "at 23° from the normal to the ab plane": 0.45, "along b": 0.47}, "electron_density_of_states_mass_mₑ": 0.44, "effective_density_of_conduction_states_at_300_K_per_cm3": 7.3e+18, "conduction_bottom_at": "Γ", "distance_to_the_next_conduction_band_eV": 2.31, "hole_mass_mₑ": 15, "hole_masses_by_direction_mₑ": {"at 6° from the normal to the bc plane": 12, "along b": 14, "at 6° from c": 25}, "hole_density_of_states_mass_mₑ": 15, "effective_density_of_valence_states_at_300_K_per_cm3": 1.4e+21, "valence_top_at": "near k = (0.26, 0, −0.19)", "distance_to_the_next_valence_band_eV": 0.0}, "ground_state": {"method": "r²SCAN+rVV10", "program": "dft", "energy_above_hull_meV_per_atom": 3, "magnetic_order": "none"}, "notes_on_the_results": {"notes": ["HSE06 puts the valence top at Γ, so the holes' masses may differ from these.", "With spin–orbit coupling the valence top is at Γ, so the holes' masses may differ from these."]}, "run_times": {"this_property": ["r²SCAN+rVV10 single point with band energies, 6 runs (24 atoms, 45 k-points): from 6 s (bands at 63 k-points) to 11 s (bands at 285 k-points) on 16 vCPUs (AMD EPYC), summing to 51 s.", "r²SCAN+rVV10 single point with band energies (24 atoms, 45 k-points, bands at 1 k-point): 7 s on 4 vCPUs (AMD EPYC).", "BoltzTraP2, band interpolation and Boltzmann transport (24 atoms, 9 bands, 615 irreducible k-points): 34 s on 4 vCPUs (AMD EPYC).", "Together these used 16 vCPU-minutes."]}}